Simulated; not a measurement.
{"formula": "Ni3Pd3Pt2", "space_group": "Immm", "property": "orbital make-up of the electronic states", "method": {"name": "r²SCAN, with Löwdin's projections of the states", "program": "our DFT code", "known_error": "In our tests on 61 crystals, our DFT code and VASP agreed within 0.05 eV on a centre and 1 point on a share nine times in ten, but another choice of orbitals often changes a share by 10 to 60% of itself, and typically moves a centre by 0.1 eV, or by 0.3 for an early metal's d and 0.7 for a metal's p."}, "notes": ["Our DFT code projects the states on free atoms' orbitals, made orthogonal by Löwdin's method, and our own script averages over energy, so counts and shares are approximate.", "A shell's centre is the mean energy of the middle 80% of its filled states, over all its element's atoms, and its marks are the means around their 10% and 90% points. Its count includes its share of the bonds, so a formally empty shell has one too.", "Energies are from the Fermi level, and states are counted down to −12 eV. A shell may have gaps between its marks, so its centre is a mean and needn't be a level. Weight in a distant band can pull a mark far out, and the centre too.", "Densities of states are of both spins, and are converged to about 5%, except beside narrow peaks and in dips. Those at the Fermi level are averaged over about 0.1 eV, so beside a steep edge they take in its tail.", "The rest of the states lies in shells that aren't named, such as most elements' outer s, or in no orbital, as between the atoms. Most metals' empty p shells aren't projected on, so their neighbours' counts and shares take in part of that weight.", "These states are calculated without spin–orbit coupling, which would split Pt 5d.", "The remaining notes are on the crystal's structure and ground state.", "r²SCAN can give a metal moments that are too large, or that the real one lacks, and can choose the wrong order."], "values": {"filled_shells": {"Ni 3d": {"electrons_per_atom": 8.7, "centre_eV": -2.06, "lower_mark_eV": -4.1, "upper_mark_eV": -0.6}, "Pd 4d": {"electrons_per_atom": 9.3, "centre_eV": -3.18, "lower_mark_eV": -5.3, "upper_mark_eV": -1.0}, "Pt 5d": {"electrons_per_atom": 9.0, "centre_eV": -3.47, "lower_mark_eV": -5.9, "upper_mark_eV": -0.8}}, "states_at_the_fermi_level_per_eV_per_atom": 1.23, "mean_states_per_eV_per_atom_in_ranges_from_the_fermi_level": {"−1.5 to 0 eV": 1.6, "−0.3 to 0 eV": 1.08, "0 to 0.3 eV": 1.25, "0 to 1.5 eV": 0.6}, "shares_at_the_fermi_level_percent": {"Ni 3d": 53, "Pd 4d": 22, "Pt 5d": 17, "the rest": 7}, "states_at_the_fermi_level_per_eV_per_atom_of_its_element": {"Ni 3d": 1.76, "Pd 4d": 0.74, "Pt 5d": 0.86}}, "structure": {"cell": {"a": 3.708, "b": 3.859, "c": 15.228}, "sites": [["Ni", "2a", 0, 0, 0], ["Ni", "4j", 0.5, 0, 0.376], ["Pd", "2c", 0.5, 0.5, 0], ["Pd", "4j", 0.5, 0, 0.1197], ["Pt", "4i", 0, 0, 0.2523]], "relaxed_in": "r²SCAN", "starting_structure": "a calculated one from the Alexandria database"}, "ground_state": {"method": "r²SCAN", "program": "our DFT code", "energy_above_hull_meV_per_atom": 68, "magnetic_order": "ferromagnetic"}, "notes_on_the_results": {"notes": ["Within 1.5 eV of the Fermi level the density of states, per eV and atom and averaged over about 0.1 eV, is highest (2.18) at −1.45 eV. Within 1.5 eV of the Fermi level it is lowest (0.27) at the upper end of that range."]}, "run_times": {"this_property": ["Our DFT code, r²SCAN single point with density of states (8 atoms, 10×10×10 k-mesh, 18×18×18 k-mesh for the density of states, spin-polarised): 1.9 min on 16 vCPUs (AMD EPYC)."]}}